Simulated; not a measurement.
{"defect": "Zn in place of Hf", "place": "1.1 Å into the amorphous HfO₂ from interface 2, amorphous InGaZn₄O₇ over amorphous HfO₂", "stack": "amorphous HfO₂ on amorphous InGaZn₄O₇", "series": ["Zn on the Hf site of amorphous HfO₂ in a stack of amorphous HfO₂ on amorphous InGaZn₄O₇, by its depth at interface 2, amorphous InGaZn₄O₇ over amorphous HfO₂"], "model": "The clean cell has 263 atoms and is 11.0 × 11.0 Å in the plane. It repeats 14 Å of amorphous InGaZn₄O₇ and 12 Å of amorphous HfO₂, with no vacuum. The periodic stack has 14 Å of amorphous InGaZn₄O₇ and 12 Å of amorphous HfO₂, with two abrupt interfaces and no hydrogen. Both glasses were melted and quenched together, with walls to keep their cations from mixing, on the learned potential NEP89, and then annealed on the learned potential PET-MAD, while a restraint kept the layers from polarising along the normal. This one was chosen from 10 that r²SCAN relaxed, by their energies, gaps, built-in fields and odd coordinations. r²SCAN aged it by keeping whichever of 560 local disturbances lowered it, and relaxed its atoms and its period at a fixed area. It is one model of many possible local structures.", "method": "Plane-wave PAW DFT in our DFT code, with waves that fade out about a cutoff of 510 eV and end at 561, the one k-point (¼, ¼, ¼) and 0.01 eV of Gaussian smearing. The meta-GGA r²SCAN and the screened hybrid HSE06 each relaxed all the atoms, at a fixed lattice. The learned potential PET-MAD, which knows no charge, relaxed 52 starts near this site and proposed 23 forms. Rough neutral single points, and then the relaxed states' orbitals, suggested which charges could be stable with the Fermi level between about -0.2 and 4.1 eV on HSE06's scale below. No charge past ±4 was tried, nor past ±2 in a cell that differs from the clean one only by an O atom or an added H. r²SCAN relaxed the likeliest forms, and some that were built by rule, with the charge +4, +3, +2, 0, −1 or −2. In each charge that it held, it also relaxed any new form among the lowest two that another learned potential found from those forms and 32 or more distortions. That search had two rounds, whose starts and forms are counted together, repeats included. The second had more and other distortions, and handed up to twice as many forms to r²SCAN. HSE06 relaxed the lowest of them and further starts, with the charge 0, −1 or −2. Each charge's lowest state was then solved again, in every functional, with a free spin and a search for lower electronic states. A charge counts only if it stays at the defect. Its periodic images are removed by this study's own solution of Komsa and Pasquarello's model, with a Gaussian charge and a fitted dipole between layers of calculated permittivity, lined up at the far atoms. As a check, HSE06 relaxed each state again in a cell of twice the area, without that search. A layer's band edges are calculated apart, in the same functional on a k-mesh, and lined up by the potential at its inner atoms. They are the bulk material's, and lack a thin layer's confinement, though a monolayer's are those of the lone sheet. A crystal's have r²SCAN's shift from spin–orbit coupling, which nothing else has, and a glass's lie in the tails of its bands. No energy has vibrations or temperature.", "known_errors": "Against 10 measured levels of dangling bonds at Si and SiC under SiO₂, HSE06 was 0.58 eV off on average (28% of the gap). That failed our check, as it did no better between like cases than predicting no change. On Si its +1/0 levels were on average 0.31 eV too low (28%), and its 0/−1 levels 0.13 eV too high (12%). On SiC those of a C adatom over a second-layer C, which may not be the measured centre, were 2.01 eV too high (62%). Against 46 measured levels of main-group defects in bulk crystals, placed in the middle of such stacks' channels, HSE06 gave a value for 43, and was 0.13 eV off on average (7% of the gap). That missed our marks, but beat predicting no change between like cases. Against 24 measured levels of transition metals placed likewise, HSE06 was 0.18 eV off on average (13% of the gap). That passed our check. Against 9 measured levels in insulators, which are less surely assigned, HSE06 gave a value for 7, and was 0.54 eV off on average (8% of the insulator's calculated gap), mostly too low. That missed our marks, but beat predicting no change between like cases. Against 36 measured valence offsets at insulators, HSE06 was 0.73 eV off on average (36% of their size), mostly too low. That missed our marks, but beat predicting no change between like cases. HSE06's isotropic hyperfine couplings were a median of 22% from 9 measured ones. That missed our marks, but beat predicting no change between like cases. A 4×4 k-mesh moved r²SCAN's formation energies of seven defects by up to 0.03 eV (about 1%) in a stack on Si that is 12 Å wide, and a Si vacancy's by 0.18 eV (about 5%) in one of 11 Å. The search for forms had one round unless the method says two, and it can miss a lower one, above all in a glass. After one round, a harder search put some charge over 0.1 eV lower in r²SCAN in 18 of 70 random defects, by 0.55 eV on average (19% of those formation energies) and up to 1.3. After two, a third round did so in 8 of 50 others, by 0.47 eV on average (23% of those formation energies) and up to 1.0. A state with fewer than two unpaired electrons had our DFT code's light search for lower electronic states, and its standard one lowered none of 180 such states. In 139 defects, VASP's r²SCAN levels on the same structures differed by 0.02 eV on average (0.8% of the first layer's HSE06 gap).", "notes": ["In HSE06's charge 0 the stack's own anions have bonded to each other (O188–O197), which takes two holes. A level that makes such a bond may be the stack's own, and the search reaches it beside only some defects.", "A cell of twice the area moves HSE06's energy of charge −2 by +0.19 eV, so the values aren't converged to better than that.", "The defect may have further levels in its own layer's wider gap, since a charge whose orbital lies in the bands of amorphous InGaZn₄O₇ can't be kept on it here."], "conventions": "Edges, levels and orbitals count from each functional's own valence edge of amorphous InGaZn₄O₇, where that layer comes nearest to the defect. A formation energy has the Fermi level there, and exchanges atoms with hcp Zn and hcp Hf. A solid element has its r²SCAN structure, a dense k-mesh, and no spin unless it's Cr, Mn, Fe, Co or Ni. A hybrid's energy for a metal is a doubtful zero, as the program often warned there of an unstable state, and its search lowered Co and Ni by 0.1 to 0.3 eV an atom. Atoms keep their numbers in the clean stack. The near atoms' places count from the defect's centre, with z across the layers. Each is at its periodic image nearest that, so a bond may cross the cell's edge. An IAO charge is an atom's charge in our DFT code's intrinsic atomic orbitals. A distortion includes any shift of whole layers against each other, which so small a cell can exaggerate.", "the_site_in_the_clean_stack_in_HSE06": {"atoms": [{"atom": "Hf180", "bonds_angstrom": ["O 1.963", "O 1.995", "O 2.108", "O 2.134", "O 2.160", "O 2.167"], "iao_charge": 1.44}]}, "band_edges_eV": {"HSE06": {"amorphous InGaZn₄O₇": {"valence": 0.0, "conduction": 2.47}, "amorphous HfO₂": {"valence": 0.01, "conduction": 5.57}}, "HISS": {"amorphous InGaZn₄O₇": {"valence": 0.0, "conduction": 3.4}, "amorphous HfO₂": {"valence": -0.02, "conduction": 6.34}}, "TASK": {"amorphous InGaZn₄O₇": {"valence": 0.0, "conduction": 2.25}, "amorphous HfO₂": {"valence": -0.17, "conduction": 5.15}}, "r²SCAN": {"amorphous InGaZn₄O₇": {"valence": 0.0, "conduction": 1.32}, "amorphous HfO₂": {"valence": -0.1, "conduction": 4.34}}}, "lowest held charges as the Fermi level rises through the gap of amorphous InGaZn₄O₇": {"HSE06": ["0", "−2"], "HISS": ["0", "−2"], "TASK": ["0", "−1", "−2"], "r²SCAN": ["0", "−1", "−2"]}, "charge_transition_levels": [{"charges": "0/−1", "eV": {"HSE06": 1.51, "HISS": 1.95, "TASK": 0.3, "r²SCAN": 0.39}, "against amorphous InGaZn₄O₇": {"in the gap": ["HSE06", "HISS", "TASK", "r²SCAN"]}, "in_HSE06": {"both_charges_can_be_the_lowest": false, "mass_weighted_distortion_angstrom_root_u": 18.6, "note": "The two charges differ in their bonds, so the distortion and any relaxation energy include that rebonding, which may have a barrier.", "from the edges of amorphous InGaZn₄O₇, eV": {"over_valence": 1.51, "under_conduction": 0.96}, "from the edges of amorphous HfO₂, eV": {"over_valence": 1.5, "under_conduction": 4.06}, "eV in a cell of twice the area": 1.61}}, {"charges": "0/−2", "eV": {"HSE06": 1.36, "HISS": 1.8, "TASK": 0.34, "r²SCAN": 0.41}, "against amorphous InGaZn₄O₇": {"in the gap": ["HSE06", "HISS", "TASK", "r²SCAN"]}, "in_HSE06": {"both_charges_can_be_the_lowest": true, "mass_weighted_distortion_angstrom_root_u": 18.5, "note": "The two charges differ in their bonds, so the distortion and any relaxation energy include that rebonding, which may have a barrier.", "from the edges of amorphous InGaZn₄O₇, eV": {"over_valence": 1.36, "under_conduction": 1.11}, "from the edges of amorphous HfO₂, eV": {"over_valence": 1.35, "under_conduction": 4.2}, "eV in a cell of twice the area": 1.45}}, {"charges": "−1/−2", "eV": {"HSE06": 1.22, "HISS": 1.64, "TASK": 0.38, "r²SCAN": 0.43}, "against amorphous InGaZn₄O₇": {"in the gap": ["HSE06", "HISS", "TASK", "r²SCAN"]}, "in_HSE06": {"both_charges_can_be_the_lowest": false, "mass_weighted_distortion_angstrom_root_u": 4.4, "note": "The two charges differ in their bonds, so the distortion and any relaxation energy include that rebonding, which may have a barrier.", "from the edges of amorphous InGaZn₄O₇, eV": {"over_valence": 1.22, "under_conduction": 1.26}, "from the edges of amorphous HfO₂, eV": {"over_valence": 1.2, "under_conduction": 4.35}, "at the fixed atoms of charge −1": {"vertical_level_eV": 2.77, "relaxation_energy_eV": 1.55}, "eV in a cell of twice the area": 1.3}}], "U = E(q+1) + E(q−1) − 2E(q), in eV, by q": {"−1": {"HSE06": -0.29, "HISS": -0.31, "TASK": 0.07, "r²SCAN": 0.04}}, "charge_states": [{"charge": "0", "formation_energy_eV": {"HSE06": 8.74, "HISS": 9.23, "r²SCAN": 8.93}, "in_HSE06": {"net_spin_moment_mu_B": 0, "atoms": [{"atom": "Zn264", "bonds_angstrom": {"O141": 1.925, "O88": 2.108, "O259": 2.126, "O253": 2.171, "O188": 2.193, "O119": 2.293}, "iao_charge": 1.51}, {"atom": "In18", "bonds_angstrom": {"O126": 2.047, "O263": 2.075, "O257": 2.102, "O252": 2.153}, "bond_angles_degrees": [88.2, 90.4, 93.3, 115.0, 127.4, 145.0], "iao_charge": 1.08, "iao_charge_in_the_clean_stack": 1.07}, {"atom": "O197", "bonds_angstrom": {"O188": 1.464, "Zn58": 2.075, "Zn51": 2.153}, "bond_angles_degrees": [92.2, 107.5, 123.7], "iao_charge": -0.65, "iao_charge_in_the_clean_stack": -1.1}], "new_bonds_angstrom": {"Zn51–O93": 2.2, "O88–Zn264": 2.11, "O119–Zn264": 2.29, "O141–Zn264": 1.92, "Hf179–O198": 2.61, "O188–O197": 1.46, "O188–Zn264": 2.19, "O253–Zn264": 2.17, "O259–Zn264": 2.13}, "broken_bonds_angstrom": {"In18–O197": 2.74}, "largest_move_of_a_host_atom_angstrom": {"within 5 Å": 0.77, "beyond": 0.27}, "included_correction_for_periodic_images_eV": -0.01, "near_atoms_angstrom": {"Zn264": [0.0, 0.0, 0.0], "O141": [1.71, -0.85, -0.23], "O88": [-1.58, -1.23, -0.66], "O259": [-1.06, -0.49, 1.78], "O253": [-1.57, 1.5, -0.11], "O188": [0.81, 1.6, 1.26], "O119": [-0.4, 0.2, -2.25], "Zn42": [-1.24, 1.36, 2.24], "Hf152": [-2.31, 0.69, -1.86], "Zn61": [0.35, -0.97, 3.03], "O214": [2.28, 2.04, -1.05], "Zn57": [1.91, -2.54, 0.73], "Hf155": [-2.86, -1.27, 0.93], "O197": [2.14, 1.64, 1.87], "Hf171": [-0.92, -2.18, -2.32], "Hf160": [3.13, 0.1, -1.34], "O227": [1.82, -1.12, -2.86], "Zn58": [3.3, -0.04, 2.22], "Zn51": [1.35, 2.28, 3.77], "O263": [3.41, 4.27, 0.8], "In18": [3.86, 3.61, 2.71], "O252": [3.03, 2.96, 4.59], "O257": [-5.43, 2.56, 2.09], "O126": [3.76, -5.47, 3.41]}}, "change of HSE06's formation energy in a cell of twice the area, eV": 0.01, "higher_forms_without_the_electronic_search": {"r²SCAN": [{"eV_higher": 0.13, "net_spin_moment_mu_B": 0, "new_bonds_angstrom": {"Ga8–O107": 2.05, "Zn42–O253": 2.07, "Zn55–O259": 2.05, "Zn61–O188": 2.18, "O88–Zn264": 2.04, "O119–Zn264": 1.96, "O141–O227": 1.5, "O141–Zn264": 2.07, "O188–Zn264": 1.88}, "broken_bonds_angstrom": {"Ga3–O67": 2.59, "Zn42–O193": 3.27, "Zn55–O107": 3.54, "Zn57–O141": 2.33, "Zn61–O130": 2.98}}, {"eV_higher": 0.27, "net_spin_moment_mu_B": 0, "new_bonds_angstrom": {"O82–Hf176": 2.68, "O88–Zn264": 1.99, "O141–Zn264": 1.86, "O188–O253": 1.48, "O188–Zn264": 1.97, "O259–Zn264": 2.08}}, {"eV_higher": 0.46, "net_spin_moment_mu_B": 0, "new_bonds_angstrom": {"O88–Zn264": 2.03, "O119–Zn264": 2.27, "O141–Zn264": 1.86, "Hf155–O253": 2.78, "Hf179–O188": 2.24, "Hf179–O198": 2.6, "O188–O253": 1.5, "O188–Zn264": 2.04, "O259–Zn264": 2.11}, "broken_bonds_angstrom": {"Ga3–O67": 2.67, "Zn42–O188": 2.45, "Hf148–O188": 2.94}}]}}, {"charge": "−1", "formation_energy_eV": {"HSE06": 10.25, "HISS": 11.18, "r²SCAN": 9.32}, "in_HSE06": {"net_spin_moment_mu_B": 1, "atoms": [{"atom": "Zn264", "bonds_angstrom": {"O188": 1.902, "O119": 1.973, "O141": 2.025, "O88": 2.055}, "bond_angles_degrees": [77.1, 100.5, 102.5, 102.8, 130.3, 137.3], "iao_charge": 1.5}, {"atom": "O141", "bonds_angstrom": {"Zn264": 2.025, "Zn57": 2.09, "Hf160": 2.167}, "bond_angles_degrees": [106.7, 122.5, 128.6], "iao_charge": -0.78, "iao_charge_in_the_clean_stack": -0.93}, {"atom": "O227", "bonds_angstrom": {"Hf177": 2.096, "Hf165": 2.169, "Hf160": 2.265}, "bond_angles_degrees": [97.8, 102.8, 149.5], "iao_charge": -0.73, "iao_charge_in_the_clean_stack": -0.78}, {"atom": "Zn42", "bonds_angstrom": {"O198": 1.872, "O259": 1.937, "O188": 2.022, "O253": 2.04}, "bond_angles_degrees": [85.9, 87.8, 100.5, 103.6, 122.8, 141.9], "iao_charge": 1.47, "iao_charge_in_the_clean_stack": 1.48}, {"atom": "O193", "bonds_angstrom": {"Ga3": 1.838, "Zn51": 1.872, "Zn61": 1.905}, "bond_angles_degrees": [107.7, 117.9, 132.8], "iao_charge": -1.19, "iao_charge_in_the_clean_stack": -1.21}, {"atom": "Zn55", "bonds_angstrom": {"O105": 1.926, "O130": 1.945, "O73": 1.974, "O259": 2.03}, "bond_angles_degrees": [81.0, 104.1, 109.4, 117.8, 118.5, 120.3], "iao_charge": 1.5, "iao_charge_in_the_clean_stack": 1.5}, {"atom": "O107", "bonds_angstrom": {"Zn23": 2.011, "Zn66": 2.038, "Ga8": 2.047, "In12": 2.151}, "bond_angles_degrees": [87.5, 95.9, 97.3, 118.2, 122.8, 133.7], "iao_charge": -1.06, "iao_charge_in_the_clean_stack": -1.23}, {"atom": "Zn61", "bonds_angstrom": {"O193": 1.905, "O90": 1.959, "O259": 1.976, "O188": 2.162}, "bond_angles_degrees": [83.0, 98.1, 104.4, 108.3, 110.4, 142.0], "iao_charge": 1.46, "iao_charge_in_the_clean_stack": 1.48}], "new_bonds_angstrom": {"Ga8–O107": 2.05, "Zn42–O253": 2.04, "Zn55–O259": 2.03, "Zn61–O188": 2.16, "O88–Zn264": 2.06, "O119–Zn264": 1.97, "O141–Zn264": 2.03, "O188–Zn264": 1.9}, "broken_bonds_angstrom": {"Zn42–O193": 3.29, "Zn55–O107": 3.58, "Zn61–O130": 3.07}, "largest_move_of_a_host_atom_angstrom": {"within 5 Å": 0.76, "beyond": 0.89}, "hirshfeld_spins": {"O141": 0.65, "O227": 0.26}, "hyperfine_couplings_MHz": [{"atom": "O141", "isotope": "O-17", "isotropic": -61.2, "principal_values": [-284.2, 49.4, 51.0]}, {"atom": "O227", "isotope": "O-17", "isotropic": -65.0, "principal_values": [-156.3, -19.8, -18.9]}, {"atom": "O90", "isotope": "O-17", "isotropic": -12.0, "principal_values": [-28.4, -3.9, -3.8]}, {"atom": "Zn57", "isotope": "Zn-67", "isotropic": -17.6, "principal_values": [-19.4, -17.7, -15.8]}], "localised_orbitals": [{"eV": 2.46, "spin": "down", "filling": 0.0, "share_on_the_near_atoms": 0.86, "largest_shares": {"O141": 0.58, "O227": 0.23}}], "included_correction_for_periodic_images_eV": -0.05, "near_atoms_angstrom": {"Zn264": [0.02, 0.13, -0.27], "O188": [0.41, 1.28, 1.19], "O141": [1.66, -1.05, -0.36], "O88": [-1.46, -1.28, -0.49], "O119": [-0.49, 0.32, -2.17], "O253": [-2.04, 1.45, -0.08], "Zn61": [0.5, -0.4, 2.56], "O259": [-1.45, -0.44, 2.26], "Zn42": [-1.48, 1.46, 1.89], "O214": [2.16, 1.89, -1.0], "Hf152": [-2.46, 0.71, -1.93], "O227": [1.65, -1.1, -2.58], "Hf171": [-0.97, -2.26, -2.23], "Hf155": [-2.93, -1.35, 0.94], "O90": [2.13, -1.44, 2.26], "Zn57": [1.9, -2.75, 0.83], "Hf160": [3.18, 0.09, -1.41], "Hf165": [0.68, 0.41, -3.79], "O197": [2.72, 1.92, 2.09], "O193": [0.71, 0.59, 4.18], "O198": [-2.17, 3.08, 2.53], "Zn51": [1.52, 2.22, 3.75], "O105": [-2.84, -2.58, 2.58], "Hf177": [2.58, -2.98, -2.43], "Zn55": [-2.27, -1.3, 3.9], "O130": [-0.75, -1.69, 5.05], "Ga3": [-0.18, -0.01, 5.67], "O73": [-3.86, -0.43, 4.7], "In12": [-0.26, -3.78, 4.95], "O107": [-2.03, -4.08, 6.14], "Zn23": [-2.98, -5.24, 4.8], "Zn66": [-2.89, -2.45, 7.0], "Ga8": [-2.56, -5.44, 7.57]}}, "change of HSE06's formation energy in a cell of twice the area, eV": 0.11, "higher_forms_without_the_electronic_search": {"r²SCAN": [{"eV_higher": 0.03, "net_spin_moment_mu_B": 1, "new_bonds_angstrom": {"Ga8–O107": 2.05, "Zn42–O253": 2.05, "Zn51–O93": 2.3, "Zn55–O259": 2.04, "Zn61–O188": 2.16, "O88–Zn264": 2.05, "O119–Zn264": 1.97, "O141–Hf177": 2.55, "O141–Zn264": 1.98, "Hf171–O227": 2.4, "Hf183–O253": 2.59, "O188–Zn264": 1.92}, "broken_bonds_angstrom": {"Ga3–O67": 2.8, "Zn42–O193": 3.27, "Zn55–O107": 3.59, "Zn61–O130": 3.12, "O119–Hf171": 3.28, "Hf160–O227": 3.17}}, {"eV_higher": 0.27, "net_spin_moment_mu_B": 1, "new_bonds_angstrom": {"O88–Zn264": 2.08, "O119–Zn264": 2.23, "O141–Zn264": 1.93, "Hf179–O198": 2.72, "O188–Zn264": 2.02, "O259–Zn264": 2.19}, "broken_bonds_angstrom": {"Ga3–O67": 2.84}}]}}, {"charge": "−2", "formation_energy_eV": {"HSE06": 11.46, "HISS": 12.82, "r²SCAN": 9.75}, "in_HSE06": {"net_spin_moment_mu_B": 0, "atoms": [{"atom": "Zn264", "bonds_angstrom": {"O188": 1.929, "O141": 1.944, "O119": 2.007, "O88": 2.076}, "bond_angles_degrees": [74.9, 103.4, 107.2, 108.9, 125.3, 131.8], "iao_charge": 1.49}, {"atom": "Zn42", "bonds_angstrom": {"O198": 1.883, "O259": 1.944, "O188": 2.009, "O253": 2.02}, "bond_angles_degrees": [87.1, 87.8, 102.0, 104.1, 124.1, 139.2], "iao_charge": 1.47, "iao_charge_in_the_clean_stack": 1.48}, {"atom": "O193", "bonds_angstrom": {"Ga3": 1.832, "Zn51": 1.872, "Zn61": 1.912}, "bond_angles_degrees": [107.7, 118.0, 133.3], "iao_charge": -1.19, "iao_charge_in_the_clean_stack": -1.21}, {"atom": "Zn55", "bonds_angstrom": {"O105": 1.924, "O130": 1.95, "O73": 1.98, "O259": 2.019}, "bond_angles_degrees": [81.4, 104.5, 109.1, 117.6, 118.5, 120.6], "iao_charge": 1.5, "iao_charge_in_the_clean_stack": 1.5}, {"atom": "O107", "bonds_angstrom": {"Zn23": 2.013, "Zn66": 2.035, "Ga8": 2.044, "In12": 2.153}, "bond_angles_degrees": [87.6, 95.7, 97.4, 118.2, 122.8, 133.7], "iao_charge": -1.06, "iao_charge_in_the_clean_stack": -1.23}, {"atom": "Zn61", "bonds_angstrom": {"O193": 1.912, "O90": 1.949, "O259": 1.982, "O188": 2.158}, "bond_angles_degrees": [82.8, 98.8, 103.3, 107.7, 112.0, 142.7], "iao_charge": 1.46, "iao_charge_in_the_clean_stack": 1.48}, {"atom": "O130", "bonds_angstrom": {"Ga3": 1.873, "Zn55": 1.95, "In12": 2.162}, "bond_angles_degrees": [104.5, 110.0, 144.7], "iao_charge": -0.99, "iao_charge_in_the_clean_stack": -1.04}], "new_bonds_angstrom": {"Ga4–O86": 2.29, "Ga8–O107": 2.04, "Zn42–O253": 2.02, "Zn55–O259": 2.02, "Zn61–O188": 2.16, "O88–Zn264": 2.08, "O119–Zn264": 2.01, "O141–Hf177": 2.81, "O141–Zn264": 1.94, "O188–Zn264": 1.93}, "broken_bonds_angstrom": {"Zn42–O193": 3.28, "Zn55–O107": 3.59, "Zn61–O130": 3.1}, "largest_move_of_a_host_atom_angstrom": {"within 5 Å": 0.77, "beyond": 0.89}, "included_correction_for_periodic_images_eV": 0.07, "near_atoms_angstrom": {"Zn264": [0.17, 0.0, -0.27], "O188": [0.41, 1.26, 1.17], "O88": [-1.46, -1.27, -0.5], "O141": [1.77, -1.09, -0.43], "O119": [-0.42, 0.24, -2.17], "O253": [-2.06, 1.47, -0.07], "Zn61": [0.52, -0.39, 2.56], "O259": [-1.44, -0.45, 2.26], "Zn42": [-1.47, 1.46, 1.86], "O214": [2.17, 1.91, -0.97], "Hf152": [-2.38, 0.69, -1.93], "Hf171": [-1.0, -2.26, -2.25], "Hf155": [-2.92, -1.34, 0.94], "Zn57": [1.92, -2.64, 0.78], "Hf160": [3.14, 0.07, -1.4], "O90": [2.15, -1.43, 2.34], "O227": [1.81, -1.13, -3.01], "O197": [2.71, 1.94, 2.11], "O193": [0.69, 0.61, 4.18], "O198": [-2.17, 3.05, 2.57], "O105": [-2.85, -2.57, 2.58], "Zn51": [1.52, 2.24, 3.76], "Zn55": [-2.27, -1.29, 3.9], "O130": [-0.76, -1.68, 5.07], "Ga3": [-0.18, 0.0, 5.67], "O73": [-3.85, -0.43, 4.71], "In12": [-0.26, -3.79, 4.96], "O107": [-2.03, -4.08, 6.15], "Zn23": [-2.98, -5.24, 4.8], "Zn66": [-2.9, -2.45, 7.0], "Ga8": [-2.56, -5.44, 7.57]}}, "change of HSE06's formation energy in a cell of twice the area, eV": 0.19, "higher_forms_without_the_electronic_search": {"HSE06": [{"eV_higher": 0.08, "net_spin_moment_mu_B": 0, "new_bonds_angstrom": {"Ga8–O107": 2.08, "Zn42–O253": 2.05, "Zn55–O259": 2.04, "O88–Zn264": 2.06, "O94–Hf153": 2.7, "O119–Zn264": 2.05, "O133–Hf144": 2.35, "O141–Hf177": 2.73, "O141–Zn264": 1.94, "O188–Zn264": 1.91}, "broken_bonds_angstrom": {"Zn42–O193": 3.18, "Zn55–O107": 3.57, "O70–Hf153": 2.95, "Hf144–O200": 3.09}}], "r²SCAN": [{"eV_higher": 0.08, "net_spin_moment_mu_B": 0, "new_bonds_angstrom": {"Ga8–O107": 2.07, "Zn42–O253": 2.05, "Zn55–O259": 2.05, "O88–Zn264": 2.05, "O94–Hf153": 2.68, "O119–Zn264": 2.05, "O133–Hf144": 2.36, "O141–Hf177": 2.73, "O141–Zn264": 1.94, "O188–Zn264": 1.91}, "broken_bonds_angstrom": {"Zn42–O193": 3.19, "Zn55–O107": 3.55, "O70–Hf153": 2.93, "Hf144–O200": 3.06}}, {"eV_higher": 0.11, "net_spin_moment_mu_B": 0, "new_bonds_angstrom": {"Ga8–O107": 2.06, "Zn42–O253": 2.05, "Zn55–O259": 2.04, "O88–Zn264": 2.06, "O119–Zn264": 2.06, "O133–Hf144": 2.74, "O141–Hf177": 2.8, "O141–Zn264": 1.94, "O188–Zn264": 1.9}, "broken_bonds_angstrom": {"Zn42–O193": 3.24, "Zn55–O107": 3.55, "Zn61–O130": 2.35}}, {"eV_higher": 0.39, "net_spin_moment_mu_B": 0, "new_bonds_angstrom": {"Zn38–O209": 2.27, "O88–Zn264": 2.2, "O94–Hf153": 2.79, "O119–Zn264": 2.06, "O141–Zn264": 1.93, "Hf155–O253": 2.6, "Hf171–O202": 2.69, "Hf179–O188": 2.29, "Hf179–O198": 2.35, "Hf183–O253": 2.25, "O188–Zn264": 2.01, "O259–Zn264": 2.13}, "broken_bonds_angstrom": {"Ga3–O67": 2.97, "O75–Hf165": 2.98, "O119–Hf171": 3.21, "Hf147–O229": 2.88, "Hf160–O227": 2.87}}, {"eV_higher": 0.46, "net_spin_moment_mu_B": 0, "new_bonds_angstrom": {"Zn42–O253": 2.14, "O88–Zn264": 2.08, "O94–Hf153": 2.58, "O119–Zn264": 2.14, "O133–Hf144": 2.33, "O141–Hf177": 2.81, "O141–Zn264": 1.94, "Hf179–O198": 2.74, "O188–Zn264": 1.93}, "broken_bonds_angstrom": {"Ga3–O67": 2.86, "Zn42–O193": 2.58, "O70–Hf153": 2.94, "Hf144–O200": 3.17}}]}}], "to_add_to_HSE06's_formation_energies_eV": {"with Hf from amorphous HfO₂ that is in equilibrium with the element O": -10.39}, "charges_tried_and_not_held": {"r²SCAN": {"+4": "a hole lay in the stack's own filled states, wholly or in part", "+3": "a hole lay in the stack's own filled states, wholly or in part", "+2": "a hole lay in the stack's own filled states, wholly or in part"}}, "agreement_of_the_functionals": {"formation_energies_of_one_sign": "3 of 3"}, "run_times": ["r²SCAN relaxation in our DFT code, 26 runs (263 atoms): 108 to 2,067 s each on 16 vCPUs (AMD EPYC, AMD EPYC 9755, Intel Xeon, Intel Xeon 6975P-C, Intel Xeon Platinum 8488C).", "search of the defect's forms with the learned potential PET-MAD, 2 runs (263 atoms): 245 to 314 s each on 16 vCPUs (AMD EPYC, Intel Xeon).", "r²SCAN single point with a search for lower states in our DFT code, 4 runs (263 atoms): 173 to 406 s each on 32 vCPUs (AMD EPYC, Intel Xeon).", "r²SCAN rough single points on the proposed forms in our DFT code, 6 runs (263 atoms): 196 to 608 s each on 16 vCPUs (AMD EPYC, Intel Xeon, Intel Xeon 6975P-C).", "relaxations with a learned potential, and not DFT, 6 runs (263 atoms): 8 to 22 s each on one shared H100.", "HSE06 relaxation in our DFT code, 2 runs (263 to 526 atoms): 42 to 44 s each on one H200.", "HSE06 single point with a search for lower states in our DFT code, 5 runs (263 atoms): 1,211 to 2,449 s each on 32 vCPUs (AMD EPYC, Intel Xeon).", "HSE06 relaxation in our DFT code, 6 runs (263 atoms): 442 to 2,271 s each on 32 vCPUs (AMD EPYC, AMD EPYC 9755, Intel Xeon).", "HISS single point with a search for lower states in our DFT code, 4 runs (263 atoms): 1,308 to 7,437 s each on 32 vCPUs (AMD EPYC, Intel Xeon).", "TASK single point with a search for lower states in our DFT code, 4 runs (263 atoms): 174 to 234 s each on 32 vCPUs (AMD EPYC).", "HSE06 relaxation in our DFT code, 3 runs (526 atoms): 73 to 141 s each on one H100."]}